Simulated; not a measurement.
{"formula": "Rb2MgThSe4", "space_group": "P2/m", "property": "spin–orbit splittings at the band edges", "method": {"name": "r²SCAN with spin–orbit coupling", "program": "dft", "known_error": "In our tests on 11 semiconductors with no atom heavier than tellurium, r²SCAN's split-off energies were typically 5% under the measured ones (in Carrier and Wei, arXiv:cond-mat/0403409), while its gaps are usually too narrow, and its spin splittings have had only one test against measurement (Sakano et al., arXiv:1205.3005)."}, "notes": ["The bands, and so the gap, were made self-consistent with spin–orbit coupling, with no atom moved.", "The crystal has an inversion, which with time reversal keeps every level twofold, so no band's spins are split.", "The remaining notes are on the crystal's structure and ground state.", "The gap in r²SCAN+rVV10 is typically 20 to 30% too narrow, by our tests."], "caution": "Some of these results are doubtful; see the notes after them.", "values": {"r²SCAN_gap_without_the_coupling_eV": 2.28, "r²SCAN_gap_with_the_coupling_eV": 2.22, "valence_top_at": "Γ", "conduction_bottom_at": "Γ", "valence_spin_splitting_meV": 0, "valence_spin_splitting_coefficient_α_eV_Å": 0, "conduction_spin_splitting_meV": 0, "conduction_spin_splitting_coefficient_α_eV_Å": 0}, "structure": {"cell": {"a": 7.162, "b": 4.272, "c": 8.3, "beta": 107.67}, "sites": [["Rb", "1a", 0, 0, 0], ["Rb", "1e", 0.5, 0.5, 0], ["Mg", "1f", 0, 0.5, 0.5], ["Th", "1g", 0.5, 0, 0.5], ["Se", "2m", 0.2237, 0, 0.6905], ["Se", "2n", 0.2604, 0.5, 0.2984]], "relaxed_in": "r²SCAN+rVV10", "starting_structure": "a calculated one from the Alexandria database"}, "ground_state": {"method": "r²SCAN+rVV10", "program": "dft", "energy_above_hull_meV_per_atom": 37, "magnetic_order": "none"}, "notes_on_the_results": {"notes": ["Without the coupling, the valence edge at Γ has three levels within 287 meV. With it, the second pair of levels there lies 217 meV lower than the first, and the third 474 meV lower. The closest fit to one threefold level has a split-off energy of 308 meV. That doesn't count as a value, since without the coupling another level lies only 145 meV beyond them, and may be among those pairs.", "Without the coupling, the conduction edge isn't a threefold level that lies clear of the other bands, so it gets no split-off energy."]}, "run_times": {"this_property": ["r²SCAN single point, 2 runs (8 atoms): 7 s (36 k-points) and 24 s (168 k-points) on 4 vCPUs (Intel Xeon).", "r²SCAN single point with band energies, 2 runs (8 atoms, 36 k-points): 14 s (bands at 5 k-points) and 26 s (bands at 100 k-points) on 4 vCPUs (Intel Xeon).", "r²SCAN+SOC single point with band energies (8 atoms, 36 k-points, with a search for the band edges over many further k-points): 8 s on 16 vCPUs (Intel Xeon).", "Together these used 6.9 vCPU-minutes."]}}